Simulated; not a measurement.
{"formula": "Fe2BeP", "space_group": "Fm-3m", "property": "plasma frequency and Fermi velocity", "method": {"name": "r²SCAN", "program": "The DFT code and BoltzTraP2 26.3.1", "known_error": "In our tests on 28 metals, its plasma frequencies missed the measured ones by 13% in the median and were mostly too high, most of all in the magnets Fe and FeSn, at 1.7 and 2.6 times the measured."}, "notes": ["BoltzTraP2 interpolated the bands from 455 irreducible k-points. The sums over the Fermi surface are at 300 K, without spin–orbit coupling. The plasma frequency is Drude's, unscreened. All electrons are taken to have one mean free path λ, which isn't calculated. Correlations that make electrons heavier are left out.", "The remaining notes are on the crystal's structure and ground state.", "r²SCAN puts the magnetic metals Cr, Fe and Co too low in energy beside many of their compounds, so one that has been made can seem unstable, most of all where that element is among its competing phases."], "structure": {"cell": {"a": 5.244}, "sites": [["Fe", "8c", 0.25, 0.25, 0.25], ["Be", "4a", 0, 0, 0], ["P", "4b", 0.5, 0.5, 0.5]], "relaxed_in": "r²SCAN", "starting_structure": "a calculated one from the Open Quantum Materials Database"}, "values": {"plasma_frequency_eV": 5.71, "rms_fermi_velocity_1e5_m_per_s": 4.16, "resistivity_times_mean_free_path_1e-16_ohm_m2": 7.51}, "ground_state": {"method": "r²SCAN", "program": "dft", "energy_above_hull_meV_per_atom": 118, "magnetic_order": "none"}, "notes_on_the_results": {"notes": ["On their own k-mesh, these sums have 0.65 states per eV and atom at the Fermi level."]}, "run_times": {"this_property": ["r²SCAN single point with band energies, 5 runs (4 atoms, 11×11×11 k-mesh): from 5 s (bands at 73 k-points) to 10 s (bands at 320 k-points) on 4 vCPUs (Intel Xeon), summing to 32 s.", "BoltzTraP2, band interpolation and Boltzmann transport, 3 runs (4 atoms, 6 bands): from 12 s (455 irreducible k-points) to 17 s (73 irreducible k-points) on 4 vCPUs (AMD EPYC), summing to 44 s.", "Together these used 5.1 vCPU-minutes."]}}